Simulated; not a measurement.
{"formula": "Fe3Zn", "space_group": "P2/m", "property": "relaxed structure and formation energy", "method": {"name": "r²SCAN", "program": "dft", "known_error": "On magnetic metals in our tests, it missed measured formation enthalpies by 0.08 eV per atom and volumes by 2% on average. Its competing phases and elements may have used any of our builds. Put on one zero, their energies agreed within 0.13 meV per atom in nine of ten, but about one magnetic run in fifty ended in another state."}, "notes": ["A learned potential took the relaxation's first steps, and DFT finished it. No distortion of lower symmetry was looked for, except any that an order of spins or orbitals brings, so the crystal may be unstable against one.", "The hull is built from a list of measured and predicted phases of these elements, in the same method. Most of those were relaxed by a learned potential and then loosely by DFT, which in a few left the potential's cell as it was.", "In our tests the cohesive energies of 22 transition metals missed by 0.4 eV per atom on average, and a compound carries its elements' errors in proportion.", "The states at the Fermi level are averaged over about 0.1 eV.", "A label such as Fe1 counts that element's sites, in the structure's order.", "The formation energy is relative to ferromagnetic bcc Fe and hcp Zn.", "r²SCAN puts the magnetic metals Cr, Fe and Co too low in energy beside many of their compounds, so one that has been made can seem unstable, most of all where that element is among its competing phases. In our tests, the formation energies of CoSb, Co₂P, Zr₂Co, HfCo₂, FeGe, FeSi and Cr₃Si lay about 0.1 to 0.2 eV per atom above measured ones, but those of Pt's alloys with Cr or Fe (CrPt₃, FePt, FePt₃ and Fe₃Pt) lay about as far below.", "r²SCAN can give a metal moments that are too large, or that the real one lacks, and can choose the wrong order."], "structure": {"cell": {"a": 2.481, "b": 4.104, "c": 4.817, "beta": 99.2}, "sites": [["Fe", "1a", 0, 0, 0], ["Fe", "2n", 0.2374, 0.5, 0.7585], ["Zn", "1g", 0.5, 0, 0.5]], "relaxed_in": "r²SCAN", "before_relaxation": {"source": "a calculated one from the Alexandria database", "space_group": "P2/m", "cell": {"a": 2.485, "b": 4.085, "c": 4.822, "beta": 99.79}, "sites": [["Fe", "1a", 0, 0, 0], ["Fe", "2n", 0.2426, 0.5, 0.7594], ["Zn", "1g", 0.5, 0, 0.5]]}}, "values": {"formation_energy_eV_per_atom": 0.011, "energy_above_hull_meV_per_atom": 22, "cohesive_energy_eV_per_atom": 3.86, "band_gap_eV": 0.0, "states_at_fermi_level_per_eV_per_atom": 0.55, "unenhanced_sommerfeld_coefficient_mJ_per_K2_per_mol_of_atoms": 1.31, "density_g_per_cm3": 7.99, "volume_Å3_per_atom": 12.1, "magnetic_order": "ferromagnetic", "kind_of_order_is_decided_in_this_method": true, "net_moment_μB_per_formula_unit": 7.7, "dimensions_of_bonding": 3, "is_polar": false, "nearest_neighbours_Å": {"Fe–Fe": 2.48, "Zn–Zn": 2.48}, "neighbours": {"Fe1": "10 Fe (6 at 2.48 and 4 at 2.90 Å) and 4 Zn (2 at 2.53 and 2 at 2.88 Å)", "Fe2": "10 Fe at 2.48 to 2.99 Å and 4 Zn (2 at 2.54 and 2 at 2.89 Å)", "Zn": "2 Zn at 2.48 Å and 12 Fe (6 at 2.53 to 2.54 and 6 at 2.88 to 2.89 Å)"}, "lowest_mixture_of_other_formulas": [{"formula": "Fe", "share_of_atoms": 0.639}, {"formula": "Fe4Zn9", "space_group": "I-43m", "share_of_atoms": 0.361, "formation_energy_eV_per_atom": -0.031, "structure_is_from": "the Materials Project"}], "energy_above_that_mixture_meV_per_atom": 22}, "notes_on_the_results": {"notes": ["Another structure of this formula, one from the Materials Project in space group Cmmm, lies 12 meV per atom below the crystal. That structure has a formation energy of −0.001 eV per atom and 12.2 Å³ per atom, and is listed with 4 atoms in its primitive cell. On its own mesh of k-points, that structure's gap is zero in r²SCAN."]}, "run_times": {"relaxation_and_ground_state": ["The learned potential PET-OMat, first guess at the structure, which DFT may not use (4 atoms): 10 s on 4 vCPUs (AMD EPYC).", "r²SCAN single point, 8 runs (4 atoms): from 9 s (200 k-points, spin-polarised) to 35 s (1,024 k-points, spin-polarised, light settings) on 4 vCPUs (Intel Xeon), summing to 3.2 min.", "r²SCAN single point, 15 runs (8 atoms, spin-polarised): from 5 s (448 k-points, light settings) to 20 s (480 k-points, light settings) on 16 vCPUs (Intel Xeon), summing to 3.0 min.", "r²SCAN relaxation, 5 runs (spin-polarised): from 9 s (8 atoms, 396 k-points, 6 steps) to 1.9 min (8 atoms, 448 k-points, 22 steps) on 16 vCPUs, summing to 3.7 min.", "r²SCAN single point with band energies, 2 runs (4 atoms, 4,320 k-points, bands at 610 k-points, spin-polarised): 29 to 31 s each on 16 vCPUs (Intel Xeon).", "Together these used 2.3 vCPU-hours."]}}